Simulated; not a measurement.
{"series": "Selective deposition: H₂ [hydrogen] on what Ru(EtCp)₂ [bis(ethylcyclopentadienyl)ruthenium] leaves on each surface", "what_changes": "the surface", "about": "These values are gathered from the members' own records, and the series may have further members that aren't given here. A pair of members is compared in the methods that have both. The methods disagree on it if two put it in opposite orders, each by more than any stated margin, and it's otherwise too close to tell if one is within that margin. Signs are counted likewise. A percentage is null where the mean size is within the margin. Agreement between methods doesn't show that they're right.", "quantities": [{"quantity": "the whole molecule's adsorption energy, in eV", "methods_and_checks": ["Plane-wave PAW DFT on slabs in the DFT code. Learned potentials proposed the structures, r²SCAN+rVV10 converged them, and any other method is a single point on those. Energies have no zero-point terms. The fastest of the searched reactions is taken for each member, by transition-state theory at 250 °C and 10 Pa, so its sort can change along the series. No rate can exceed the gas's collisions with a site. A star marks what is bound to the surface, and an amorphous face is one small patch, whose sites may not be typical. A product can fall back until its by-product leaves, or until a further step uses it up, which is assumed to take a second. An H atom that splits off an arriving molecule on a metal is assumed not to return. This method's transition states missed our check against measurements: r²SCAN+rVV10 put 18 of 19, mostly of small molecules on silicon and metals, lower against the gas than experiments do, and was off by 0.38 eV on average (76% of their mean size, or 3.7 decades in a rate at 250 °C), and rev-vdW-DF2 by 0.30 eV (59%). A second check judged r²SCAN+rVV10's mean errors by pass marks that we fixed beforehand. Its measurements are mostly of small molecules, and its desorptions mostly of weakly bound ones, near 200 K. The 55 free-energy barriers to desorption from metals were 22% off, mostly too high, which passes, but is no better than guessing one value for all (rev-vdW-DF2 was 30% off, mostly too low, and misses). Without Au and Ag r²SCAN+rVV10's error is 32%, which would miss. The 31 on bare oxides and graphite were 18% off, which passes (rev-vdW-DF2 was 29% off, and misses). The 20 prefactors of desorption were 1.5 decades off, mostly too high, which only just passes, but is no better than guessing one value for all. The 16 free-energy barriers to a first reaction on metals were 26% off, mostly too low, which misses (rev-vdW-DF2 was 26% off, mostly too low, and misses). The 14 free-energy barriers to a layer's decomposition on metals were 51% off, mostly too high, which misses, and is no better than guessing one value for all (rev-vdW-DF2 was 50% off, and misses). The worst was four times too high, in a perfect layer that left its fragments no free site, and 3 more layers gave no value. The 10 chances that a precursor reacts at a collision were 4.2 decades off, too high in 8, which misses, and is no better than guessing one value for all (rev-vdW-DF2 was 4.0 decades off, too high in 8, and misses). About half of those references are our estimates from the dose that saturates a face, whereas the calculation is for its best site. The 12 chances that H₂ or CH₄ reacts at a collision with a metal were 1.6 decades off, too high in 12, which passes (rev-vdW-DF2 was 1.0 decades off, too high in 10, and passes). The 43 full layers' densities were 27% off, which misses. On metals the outcome was right for 42 of 43 molecules that react on heating, and 18 of 27 that leave whole, which misses. Another 5 of its slowest cases hadn't ended. No rate was checked for a precursor of Mo, Ru or Hf, on a native oxide, or for any precursor on a layer. These are calculated steps on ideal slabs, and no forecast of whether or where a film grows, even where the methods agree. A rule that we built on such steps called 22 of 50 published cases of selective deposition rightly (44%), where always saying “no selectivity” gets 25."], "members": [{"member": "AlN(0001), with NH₂ on three in four of the top Al atoms and NH₃ on the rest", "note": "The fragment is taken as given. By r²SCAN+rVV10 at 250 °C and 10 Pa it forms at 10^-26.3 s⁻¹ for each site. That first reaction has doubts of its own.", "r²SCAN+rVV10": -0.07, "rev-vdW-DF2": -0.08, "optB88-vdW": -0.1, "HSE06-D3(BJ)": -0.09}, {"member": "Cu₂O(100) with 5.6 bridging OH per nm² (a model of copper's native oxide)", "note": "The fragment is taken as given. By r²SCAN+rVV10 at 250 °C and 10 Pa it forms at 10^-4.7 s⁻¹ for each site. That first reaction has doubts of its own.", "r²SCAN+rVV10": -0.1, "rev-vdW-DF2": -0.1, "optB88-vdW": -0.13, "HSE06-D3(BJ)": -0.13}, {"member": "TiN(111), with a full layer of O in the places of the next N, and H on one O in three", "note": "The fragment is taken as given. By r²SCAN+rVV10 at 250 °C and 10 Pa it forms at 10^-10.2 s⁻¹ for each site. That first reaction has doubts of its own. Our oxidised TiN ends in a closed, ordered layer, in which each O is bonded to three Ti, with no terminal OH or open Ti. In r²SCAN+rVV10 at 250 °C, eight inhibitors reacted 3 to 26 decades more slowly on it than on our amorphous TiO₂, so a real, disordered oxide on TiN may be far more reactive.", "r²SCAN+rVV10": -0.1, "rev-vdW-DF2": -0.11, "optB88-vdW": -0.14}, {"member": "a disordered RuO₂ layer on Ru(0001), with 3.8 OH per nm² (a model of ruthenium's native oxide)", "note": "The fragment is taken as given. By r²SCAN+rVV10 at 250 °C and 10 Pa it forms at 10^3.5 s⁻¹ for each site, and falls back at 10^0.3 s⁻¹. That first reaction has doubts of its own.", "r²SCAN+rVV10": -0.06, "rev-vdW-DF2": -0.06, "optB88-vdW": -0.08}, {"member": "amorphous Al₂O₃ with 7.2 OH per nm²", "note": "The bound molecule has a bond far longer than in the gas (H–H, by 20%), so it's only loosely called whole. D3's coefficients for Ru switch near these structures, by a step of about 0.12 eV for each such atom, so HSE06-D3(BJ)'s values are less sure. The fragment is taken as given. By r²SCAN+rVV10 at 250 °C and 10 Pa it forms at 10^-11.3 s⁻¹ for each site.", "r²SCAN+rVV10": -0.22, "rev-vdW-DF2": -0.15, "optB88-vdW": -0.11, "HSE06-D3(BJ)": -0.19, "ωB97M-V": -0.21}, {"member": "amorphous HfO₂ with 6.7 OH per nm²", "note": "The bound molecule has a bond far longer than in the gas (H–H, by 20%), so it's only loosely called whole. The fragment is taken as given. By r²SCAN+rVV10 at 250 °C and 10 Pa it forms at 10^-8.9 s⁻¹ for each site.", "r²SCAN+rVV10": -0.27, "rev-vdW-DF2": -0.17, "optB88-vdW": -0.16, "HSE06-D3(BJ)": -0.24, "ωB97M-V": -0.26}, {"member": "amorphous MoO₃ with 4.1 OH per nm² (a model of molybdenum's native oxide)", "note": "D3's coefficients for Mo switch near these structures, by a step of about 0.17 eV for each such atom, so HSE06-D3(BJ)'s values are less sure. The fragment is taken as given. By r²SCAN+rVV10 at 250 °C and 10 Pa it forms at 10^-1.5 s⁻¹ for each site.", "r²SCAN+rVV10": -0.09, "rev-vdW-DF2": -0.1, "optB88-vdW": -0.14, "HSE06-D3(BJ)": -0.12}, {"member": "amorphous Si₃N₄ with 4.3 NH₂ and 4.3 NH per nm²", "note": "The fragment is taken as given. By r²SCAN+rVV10 at 250 °C and 10 Pa it forms at 10^-16.4 s⁻¹ for each site. That first reaction has doubts of its own.", "r²SCAN+rVV10": -0.11, "rev-vdW-DF2": -0.09, "optB88-vdW": -0.12, "HSE06-D3(BJ)": -0.14, "ωB97M-V": -0.14}, {"member": "amorphous Ta₂O₅ with 4.7 OH per nm²", "note": "The bound molecule has a bond far longer than in the gas (H–H, by 23%), so it's only loosely called whole. The fragment is taken as given. By r²SCAN+rVV10 at 250 °C and 10 Pa it forms at 10^-4.5 s⁻¹ for each site.", "r²SCAN+rVV10": -0.51, "rev-vdW-DF2": -0.37, "optB88-vdW": -0.39, "HSE06-D3(BJ)": -0.52, "ωB97M-V": -0.55}, {"member": "amorphous TiO₂ with 4.1 OH per nm²", "note": "The face has rearranged under the bound molecule, in that 1 of its Ru–O bonds parted. The binding includes that, and no barrier to it was searched for. The bound molecule has a bond far longer than in the gas (H–H, by 23%), so it's only loosely called whole. The fragment is taken as given. By r²SCAN+rVV10 at 250 °C and 10 Pa it forms at 10^-7.2 s⁻¹ for each site.", "r²SCAN+rVV10": -0.34, "rev-vdW-DF2": -0.22, "optB88-vdW": -0.26, "HSE06-D3(BJ)": -0.43}, {"member": "wurtzite CoO(0001) with 5.7 bridging OH per nm² (a model of cobalt's native oxide)", "note": "The fragment is taken as given. By r²SCAN+rVV10 at 250 °C and 10 Pa it forms at 10^-2.1 s⁻¹ for each site. That first reaction has doubts of its own. On the cobalt oxide, rev-vdW-DF2 and optB88-vdW nearly close the slab's gap (to 0.1 and 0.2 eV, against 0.9 in r²SCAN+rVV10 and 2.6 in HSE06-D3(BJ)), so their values there deserve less trust. For two layers' loss by heat they put the products 0.4 to 1.1 eV (18 to 36%) below r²SCAN+rVV10's, where HSE06-D3(BJ) put them 0.3 eV above.", "r²SCAN+rVV10": -0.11, "rev-vdW-DF2": -0.1, "optB88-vdW": -0.13, "HSE06-D3(BJ)": -0.12}, {"member": "β-Si₃N₄(0001) with 6.0 OH and 6.0 NH per nm²", "note": "The face has rearranged under the bound molecule, in that 1 of its Ru–N bonds parted. The binding includes that, and no barrier to it was searched for. The fragment is taken as given. By r²SCAN+rVV10 at 250 °C and 10 Pa it forms at 10^-14.3 s⁻¹ for each site. That first reaction has doubts of its own.", "r²SCAN+rVV10": -0.45, "rev-vdW-DF2": -0.41, "optB88-vdW": -0.42, "HSE06-D3(BJ)": -0.47, "ωB97M-V": -0.41}]}, {"quantity": "the energy of the fastest reaction's top, from the reactants, in eV"}, {"quantity": "the fastest reaction's barrier from the bound molecule, in eV"}, {"quantity": "the fastest reaction's effective free-energy barrier G at 250 °C and 10 Pa, in eV, such that its rate for a site is (kT/h) exp(−G/kT)", "methods_and_checks": ["Plane-wave PAW DFT on slabs in the DFT code. Learned potentials proposed the structures, r²SCAN+rVV10 converged them, and any other method is a single point on those. Energies have no zero-point terms. The fastest of the searched reactions is taken for each member, by transition-state theory at 250 °C and 10 Pa, so its sort can change along the series. No rate can exceed the gas's collisions with a site. A star marks what is bound to the surface, and an amorphous face is one small patch, whose sites may not be typical. A product can fall back until its by-product leaves, or until a further step uses it up, which is assumed to take a second. An H atom that splits off an arriving molecule on a metal is assumed not to return. This method's transition states missed our check against measurements: r²SCAN+rVV10 put 18 of 19, mostly of small molecules on silicon and metals, lower against the gas than experiments do, and was off by 0.38 eV on average (76% of their mean size, or 3.7 decades in a rate at 250 °C), and rev-vdW-DF2 by 0.30 eV (59%). A second check judged r²SCAN+rVV10's mean errors by pass marks that we fixed beforehand. Its measurements are mostly of small molecules, and its desorptions mostly of weakly bound ones, near 200 K. The 55 free-energy barriers to desorption from metals were 22% off, mostly too high, which passes, but is no better than guessing one value for all (rev-vdW-DF2 was 30% off, mostly too low, and misses). Without Au and Ag r²SCAN+rVV10's error is 32%, which would miss. The 31 on bare oxides and graphite were 18% off, which passes (rev-vdW-DF2 was 29% off, and misses). The 20 prefactors of desorption were 1.5 decades off, mostly too high, which only just passes, but is no better than guessing one value for all. The 16 free-energy barriers to a first reaction on metals were 26% off, mostly too low, which misses (rev-vdW-DF2 was 26% off, mostly too low, and misses). The 14 free-energy barriers to a layer's decomposition on metals were 51% off, mostly too high, which misses, and is no better than guessing one value for all (rev-vdW-DF2 was 50% off, and misses). The worst was four times too high, in a perfect layer that left its fragments no free site, and 3 more layers gave no value. The 10 chances that a precursor reacts at a collision were 4.2 decades off, too high in 8, which misses, and is no better than guessing one value for all (rev-vdW-DF2 was 4.0 decades off, too high in 8, and misses). About half of those references are our estimates from the dose that saturates a face, whereas the calculation is for its best site. The 12 chances that H₂ or CH₄ reacts at a collision with a metal were 1.6 decades off, too high in 12, which passes (rev-vdW-DF2 was 1.0 decades off, too high in 10, and passes). The 43 full layers' densities were 27% off, which misses. On metals the outcome was right for 42 of 43 molecules that react on heating, and 18 of 27 that leave whole, which misses. Another 5 of its slowest cases hadn't ended. No rate was checked for a precursor of Mo, Ru or Hf, on a native oxide, or for any precursor on a layer. These are calculated steps on ideal slabs, and no forecast of whether or where a film grows, even where the methods agree. A rule that we built on such steps called 22 of 50 published cases of selective deposition rightly (44%), where always saying “no selectivity” gets 25."], "members": [{"member": "AlN(0001), with NH₂ on three in four of the top Al atoms and NH₃ on the rest", "note": "Ru(EtCp)* + H₂ → RuH* + EtCpH. A stretch of its way has no located saddle, and a higher one may lie there. One of its bonds parts where no saddle was located, so its saddle is that of another stage. In r²SCAN+rVV10 its products lie 2.22 eV above that top, which can matter more to its rate. No value is given, since a reaction is crossed far faster than any lasts, so that the rate would rest on what happens next. The fragment is taken as given. By r²SCAN+rVV10 at 250 °C and 10 Pa it forms at 10^-26.3 s⁻¹ for each site. That first reaction has doubts of its own."}, {"member": "Cu₂O(100) with 5.6 bridging OH per nm² (a model of copper's native oxide)", "note": "Ru(EtCp)(C₇H₈)* + H₂ → RuH(C₇H₈)* + EtCpH. Bonds changed as its surface was relaxed, so that may differ from its description. In r²SCAN+rVV10 its products lie 0.72 eV above that top, which can matter more to its rate. In r²SCAN+rVV10 that rate is 10^-15.6 s⁻¹. The fragment is taken as given. By r²SCAN+rVV10 at 250 °C and 10 Pa it forms at 10^-4.7 s⁻¹ for each site. That first reaction has doubts of its own.", "r²SCAN+rVV10": 2.97, "rev-vdW-DF2": 2.93, "optB88-vdW": 3.02, "HSE06-D3(BJ)": 3.29}, {"member": "TiN(111), with a full layer of O in the places of the next N, and H on one O in three", "note": "Ru(EtCp)* + H₂ → RuH* + EtCpH. In r²SCAN+rVV10 its products lie 1.59 eV above that top, which can matter more to its rate. Another reaction is quicker, but mostly turns back (Ru(EtCp)* + H₂ → RuH(EtCp)* + H*, with that H on an atom that held the fragment). No value is given, since a reaction is crossed far faster than any lasts, so that the rate would rest on what happens next. The fragment is taken as given. By r²SCAN+rVV10 at 250 °C and 10 Pa it forms at 10^-10.2 s⁻¹ for each site. That first reaction has doubts of its own. Our oxidised TiN ends in a closed, ordered layer, in which each O is bonded to three Ti, with no terminal OH or open Ti. In r²SCAN+rVV10 at 250 °C, eight inhibitors reacted 3 to 26 decades more slowly on it than on our amorphous TiO₂, so a real, disordered oxide on TiN may be far more reactive."}, {"member": "a disordered RuO₂ layer on Ru(0001), with 3.8 OH per nm² (a model of ruthenium's native oxide)", "note": "Ru(EtCp)(C₇H₈)* + H₂ → RuH(C₇H₈)* + EtCpH. Another proposed path, which might be lower, came to nothing in DFT. In r²SCAN+rVV10 that rate is 10^-10.9 s⁻¹. The fragment is taken as given. By r²SCAN+rVV10 at 250 °C and 10 Pa it forms at 10^3.5 s⁻¹ for each site, and falls back at 10^0.3 s⁻¹. That first reaction has doubts of its own.", "r²SCAN+rVV10": 2.49, "rev-vdW-DF2": 2.47, "optB88-vdW": 2.37}, {"member": "amorphous Al₂O₃ with 7.2 OH per nm²", "note": "Ru(EtCp)* + H₂ → RuH(EtCp)* + H*, with that H on an atom that held the fragment. No value is given, since a reaction is crossed far faster than any lasts, so that the rate would rest on what happens next. The bound molecule has a bond far longer than in the gas (H–H, by 20%), so it's only loosely called whole. D3's coefficients for Ru switch near these structures, by a step of about 0.12 eV for each such atom, so HSE06-D3(BJ)'s values are less sure. The fragment is taken as given. By r²SCAN+rVV10 at 250 °C and 10 Pa it forms at 10^-11.3 s⁻¹ for each site."}, {"member": "amorphous HfO₂ with 6.7 OH per nm²", "note": "Ru(EtCp)* + H₂ → RuH(EtCp)* + H*, with that H on an atom that held the fragment. A stretch of its way has no located saddle, and a higher one may lie there. Another path is quicker, but mostly turns back (Ru(EtCp)* + H₂ → RuH(EtCp)* + H*, with that H on an atom that held the fragment). No value is given, since a reaction is crossed far faster than any lasts, so that the rate would rest on what happens next. The bound molecule has a bond far longer than in the gas (H–H, by 20%), so it's only loosely called whole. The fragment is taken as given. By r²SCAN+rVV10 at 250 °C and 10 Pa it forms at 10^-8.9 s⁻¹ for each site."}, {"member": "amorphous MoO₃ with 4.1 OH per nm² (a model of molybdenum's native oxide)", "note": "Ru(EtCp)* + H₂ → RuH(EtCp)* + H*, with that H on an atom that held the fragment. Its top is no saddle, but a structure on the way that stands in for one, so it's rough. Another reaction is quicker, but mostly turns back (Ru(EtCp)* + H₂ → RuH* + EtCpH). No value is given, since a reaction is crossed far faster than any lasts, so that the rate would rest on what happens next. D3's coefficients for Mo switch near these structures, by a step of about 0.17 eV for each such atom, so HSE06-D3(BJ)'s values are less sure. The fragment is taken as given. By r²SCAN+rVV10 at 250 °C and 10 Pa it forms at 10^-1.5 s⁻¹ for each site."}, {"member": "amorphous Si₃N₄ with 4.3 NH₂ and 4.3 NH per nm²", "note": "Ru(EtCp)* + H₂ → RuH(EtCp)* + H*, with that H on an atom that held the fragment. No value is given, since a reaction is crossed far faster than any lasts, so that the rate would rest on what happens next. The fragment is taken as given. By r²SCAN+rVV10 at 250 °C and 10 Pa it forms at 10^-16.4 s⁻¹ for each site. That first reaction has doubts of its own."}, {"member": "amorphous Ta₂O₅ with 4.7 OH per nm²", "note": "Ru(EtCp)* + H₂ → RuH(EtCp)* + H*, with that H on an atom that held the fragment. No value is given, since a reaction is crossed far faster than any lasts, so that the rate would rest on what happens next. The bound molecule has a bond far longer than in the gas (H–H, by 23%), so it's only loosely called whole. The fragment is taken as given. By r²SCAN+rVV10 at 250 °C and 10 Pa it forms at 10^-4.5 s⁻¹ for each site."}, {"member": "amorphous TiO₂ with 4.1 OH per nm²", "note": "Ru(EtCp)* + H₂ → RuH(EtCp)* + H*, with that H on an atom that held the fragment. No value is given, since a reaction is crossed far faster than any lasts, so that the rate would rest on what happens next. The face has rearranged under the bound molecule, in that 1 of its Ru–O bonds parted. The binding includes that, and no barrier to it was searched for. The bound molecule has a bond far longer than in the gas (H–H, by 23%), so it's only loosely called whole. The fragment is taken as given. By r²SCAN+rVV10 at 250 °C and 10 Pa it forms at 10^-7.2 s⁻¹ for each site."}, {"member": "wurtzite CoO(0001) with 5.7 bridging OH per nm² (a model of cobalt's native oxide)", "note": "Ru(EtCp)(C₇H₈)* + H₂ → RuH(C₇H₈)* + EtCpH. Another proposed path, which might be lower, came to nothing in DFT. A stretch of its way has no located saddle, and a higher one may lie there. The total spin changes on its way, and that crossing wasn't calculated. Its rate has the by-product leave before the product takes its settled form. If the two go together, the reaction may last more readily than its rate says, by up to 2.1 decades in r²SCAN+rVV10 at 250 °C. In r²SCAN+rVV10 its products lie 0.80 eV above that top, which can matter more to its rate. In r²SCAN+rVV10 that rate is 10^-14.1 s⁻¹. The fragment is taken as given. By r²SCAN+rVV10 at 250 °C and 10 Pa it forms at 10^-2.1 s⁻¹ for each site. That first reaction has doubts of its own. On the cobalt oxide, rev-vdW-DF2 and optB88-vdW nearly close the slab's gap (to 0.1 and 0.2 eV, against 0.9 in r²SCAN+rVV10 and 2.6 in HSE06-D3(BJ)), so their values there deserve less trust. For two layers' loss by heat they put the products 0.4 to 1.1 eV (18 to 36%) below r²SCAN+rVV10's, where HSE06-D3(BJ) put them 0.3 eV above.", "r²SCAN+rVV10": 2.81, "rev-vdW-DF2": 2.35, "optB88-vdW": 2.44, "HSE06-D3(BJ)": 3.3}, {"member": "β-Si₃N₄(0001) with 6.0 OH and 6.0 NH per nm²", "note": "Ru(EtCp)* + H₂ → RuH(EtCp)* + H*, with that H on an atom that held the fragment. No value is given, since a reaction is crossed far faster than any lasts, so that the rate would rest on what happens next. The face has rearranged under the bound molecule, in that 1 of its Ru–N bonds parted. The binding includes that, and no barrier to it was searched for. The fragment is taken as given. By r²SCAN+rVV10 at 250 °C and 10 Pa it forms at 10^-14.3 s⁻¹ for each site. That first reaction has doubts of its own."}]}]}